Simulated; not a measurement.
{"property": "hyperfine couplings of a paramagnetic defect, as ESR and ENDOR would see them", "host": "polar orthorhombic HfO₂", "formula": "HfO2", "defect": "Sc on a site of Hf next to Sr on a site of Hf", "symbol": "Sc_Hf–Sr_Hf", "charge": 0, "spin_S": "1/2", "method": "Every coupling is calculated by DFT, and not measured, in the plane-wave PAW program VASP 6.6.1 (a patched build), with the tensors as in Szász, Hornos, Marsman and Gali (Phys. Rev. B 88, 075202). Each is under its method's name: the screened hybrid HSE06; DD-PBE0, an unscreened hybrid with a share of 1/ε∞ = 0.212 of exact exchange (with ε∞ from r²SCAN in our DFT code); the meta-GGA r²SCAN; or the GGA PBEsol. With less exact exchange a trapped carrier tends to spread further. The cell has 144 sites, on r²SCAN's lattice from our DFT code, with the Γ point alone, a cutoff of 400 eV and the PAW files Hf_sv, O, Sc_sv and Sr_sv_GW. The starting structure and the spin came from an earlier search over sites, shapes and spins, in r²SCAN and HSE06 in our DFT code. HSE06 relaxed it at that spin, aiming at forces under 0.05 eV/Å. Each method was then made self-consistent at that one structure and spin, from HSE06's orbitals. The contact term includes VASP's perturbative term for the core's polarisation at O and Sc, which VASP finds with a GGA's potential in every method. It leaves out the frozen core's polarisation at Hf and Sr. No quadrupole coupling is given for Hf, as the field gradient there depends too much on the PAW file or on spin–orbit coupling. The calculation is scalar-relativistic, with no spin–orbit coupling, and so has no g shift and no orbital term. It has no vibrations either. Nuclear spins, moments and abundances are from EasySpin's table, after Stone (IAEA INDC(NDS)-0658 and 0650).", "lab_check": "For nuclei other than transition-metal guests' own, the method passed its check against 73 measured couplings of 45 centres: HSE06's median error in a coupling's size was 7%, with 65 within 30%. DD-PBE0's was 7%, r²SCAN's 10% and PBEsol's 19%. HSE06's median error in 16 measured quadrupole couplings' sizes was 8%, and 58 of 71 centres had the point group of their source's model. Signs weren't checked, and many of the measured values were read from abstracts or from others' tables. Another 8 measured centres have no finished calculation.", "known_error": "In tests in HSE06 on a few centres, the largest coupling of the atom with the most spin changed by up to 7% in a cell twice as large (5 centres, in SiC, AlN, Si₃N₄ and HfO₂), by up to 3% with a higher cutoff and finer grids (9 centres), and by under 1% when relaxed further (10). In the first two of those tests, weaker couplings changed by up to 11% and 6%. All of those were at the Γ point. For five more centres in smaller cells of InGaZnO₄, In₂O₃ and ZnO, three of them at a mean-value point, the higher cutoff and finer grids changed none by over 4%. In narrower gaps the spin reaches further, and the errors are larger: for Se⁺ in Si, in PBEsol, 512 sites on a mesh changed the nearest Si's coupling by about 20%, and a weaker one by over a factor of two. Each PAW file was tested on a few small radicals or free ions, against all-electron X2C in PySCF in the same functional, with the coupling's operator by our own code. Each isotope below has VASP's error in a for the worst test with s-like spin, and for the worst with pure p or d spin, whose a comes from polarisation alone, where there was such a test. Those errors are percentages of the all-electron HSE06 value, and a positive one lies on the side away from zero. With p or d spin, much of r²SCAN's and PBEsol's difference from HSE06 in a is this error in the core's treatment, so b and the atoms' spins compare the functionals more fairly. The field gradients weren't tested in that way. Quadrupole couplings of B, Zn, Ga, Ge and In may be somewhat off. Searching 61 defects again, with three times the random moves, found a lower state at 7 of their 183 stable charges (4%).", "definitions": "Couplings are for H = S·A·I, with the state's whole spin S, and include the sign of the isotope's magnetic moment. The isotropic part a is the contact term. The axial part b is half of the dipolar principal value of largest size, so an axial tensor has a + 2b along its axis and a − b across it. At g = 2, 28.0 MHz splits a line by 1 mT. Vzz is the electric field gradient's principal value of largest size, and η is |Vxx − Vyy|/|Vzz|. In the methods other than HSE06, b and Vzz are from the principal values whose axes lie nearest to HSE06's. An atom's spin is the net spin, in electrons, of all the space that is nearer to it than to any other atom, so a vacancy's is shared among its neighbours. The parts by angular momentum are those within its PAW sphere, which misses much of a diffuse orbital and can take in some of a neighbour's. Places are in Å from the defect's middle. They and the axes are in the Cartesian frame of the primitive cell below. A small v is a vacancy.", "notes": ["The search met a lower state, at this charge or another, in which the host had rearranged further or another defect had formed. That state wasn't taken as a start.", "In the search for starts this host's cell held electrons even around isovalent Zr, so a weakly held electron may be partly the host's own."], "structure_in_HSE06": {"in_words": "One Sc lies 0.52 Å from a 7-fold site of Hf, with 8 O at 1.99 to 2.62 Å. One Sr lies 0.33 Å from a 7-fold site of Hf, with 8 O at 2.34 to 2.79 Å. Those two atoms are 3.61 Å apart. Of the host's other atoms, these have drawn together: O–O from 2.52 to 1.46 Å.", "atoms_as_element_x_y_z_spin": ["Sc -1.40 -1.13 0.18 0.00", "Sr 1.40 1.13 -0.18 0.00", "O -1.85 0.49 -0.89 0.00", "O -2.52 -2.39 1.23 0.00", "O -0.25 -0.17 1.66 0.04", "O 0.38 -1.19 -0.97 0.00", "O -2.63 -2.32 -1.37 0.00", "O 0.08 2.48 1.20 0.00", "O 3.41 0.23 -1.03 0.00", "O -0.10 2.48 -1.50 0.00", "O -2.93 0.23 1.54 0.00", "O 2.37 0.16 1.86 0.72", "O 0.14 -2.76 1.19 0.00", "O 2.76 2.82 -1.48 0.00", "O 2.85 2.73 1.20 0.01", "O 0.15 -2.58 -1.35 0.00", "O 4.66 -0.28 1.66 0.22"]}, "spin_on_all_atoms_by_element": {"HSE06": {"Hf": -0.03, "O": 1.03, "Sc": 0.0, "Sr": 0.0}, "DD-PBE0": {"Hf": -0.03, "O": 1.03, "Sc": 0.0, "Sr": 0.0}, "r²SCAN": {"Hf": -0.03, "O": 1.03, "Sc": 0.0, "Sr": 0.0}, "PBEsol": {"Hf": -0.03, "O": 1.03, "Sc": 0.0, "Sr": 0.0}}, "isotopes": {"⁴⁵Sc": {"I": "7/2", "γ/2π_MHz/T": 10.359, "Q_barn": -0.22, "natural_abundance_percent": 100.0, "tests_on_radicals": {"with pure d spin": {"all_electron_a_in_HSE06_MHz": -230, "VASP's_error_percent": {"HSE06": 3, "r²SCAN": -24, "PBEsol": 4}}, "with s-like spin": {"all_electron_a_in_HSE06_MHz": 1569, "VASP's_error_percent": {"HSE06": -4, "r²SCAN": 1, "PBEsol": -4}}, "VASP's_error_in_b_in_HSE06_percent": 13}}, "⁸⁷Sr": {"I": "9/2", "γ/2π_MHz/T": -1.851, "Q_barn": 0.305, "natural_abundance_percent": 7.0, "tests_on_radicals": {"with s-like spin": {"all_electron_a_in_HSE06_MHz": -405, "VASP's_error_percent": {"HSE06": -2, "r²SCAN": 24, "PBEsol": -1}}, "VASP's_error_in_b_in_HSE06_percent": 8}}, "¹⁷O": {"I": "5/2", "γ/2π_MHz/T": -5.774, "Q_barn": -0.0256, "natural_abundance_percent": 0.038, "tests_on_radicals": {"with s-like spin": {"all_electron_a_in_HSE06_MHz": -275, "VASP's_error_percent": {"HSE06": 3, "r²SCAN": 15, "PBEsol": 6}}, "with pure p spin": {"all_electron_a_in_HSE06_MHz": -58.8, "VASP's_error_percent": {"HSE06": 5, "r²SCAN": 69, "PBEsol": 19}}, "VASP's_error_in_b_in_HSE06_percent": 2}}, "¹⁷⁷Hf": {"I": "7/2", "γ/2π_MHz/T": 1.728, "Q_barn": 3.37, "natural_abundance_percent": 18.6, "tests_on_radicals": {"with pure d spin": "none", "with s-like spin": {"all_electron_a_in_HSE06_MHz": 511, "VASP's_error_percent": {"HSE06": 10, "r²SCAN": 10, "PBEsol": 12}}, "VASP's_error_in_b_in_HSE06_percent": -7}}}, "about_the_shells": "No symmetry was imposed on the runs. The approximate point group has those of the crystal's operations that keep the nearby atoms within 0.07 Å (0.2 Å in a flexible network, if its bonds match), and the main spins and their couplings within 15%, in HSE06 or on a mesh if one was run. Spins and tensors are averaged over it, since the supercell and its k-point often have less symmetry than the defect. Where they split like nuclei by more than that, the group found is too low. A shell is the nuclei of one element that lie about as far from the defect's middle and whose principal values match within about 5% of the largest, by symmetry or by chance. Its values are their mean, and its place, neighbours and axis are those of one of them. Only the defect's own atoms, those with the most spin and the most strongly coupled are given, and none that lies nearly as close to the defect's image in the next cell. The values are for one frozen structure, whose spin can be gathered on fewer atoms than ESR finds. A real centre that hops or tunnels between like distortions shows their average, and one on another of the host's sites may differ.", "approximate_point_group": "C1", "shells": [{"nucleus": "⁴⁵Sc", "count": 1, "role": "the defect's own", "place_Å": "-1.40 -1.13 0.18", "from_the_nearest_atom_with_the_most_spin_Å": 4.32, "neighbours": "8 O at 1.99 to 2.62 Å", "spin_on_each_atom": {"HSE06": 0.001, "DD-PBE0": 0.001, "r²SCAN": 0.001, "PBEsol": 0.001}, "spin_in_its_sphere_in_HSE06": {"d": 0.001}, "isotropic_a_MHz": {"HSE06": 3.09, "DD-PBE0": 3.35, "r²SCAN": 3.85, "PBEsol": 3.32}, "core's_part_of_a_in_HSE06_MHz": -0.06, "axial_b_MHz": {"HSE06": 0.68, "DD-PBE0": 0.71, "r²SCAN": 0.84, "PBEsol": 0.96}, "principal_values_in_HSE06_MHz": [4.45, 2.49, 2.34], "axis_of_b_in_HSE06": "0.59 0.30 0.75", "quadrupole_coupling_eQVzz/h_MHz": {"HSE06": 40.5, "DD-PBE0": 40.7, "r²SCAN": 41.3, "PBEsol": 40.6}, "η_in_HSE06": 0.58}, {"nucleus": "⁸⁷Sr", "count": 1, "role": "the defect's own", "place_Å": "1.40 1.13 -0.18", "from_the_nearest_atom_with_the_most_spin_Å": 2.46, "neighbours": "8 O at 2.34 to 2.79 Å", "spin_on_each_atom": {"HSE06": 0.0, "DD-PBE0": 0.0, "r²SCAN": 0.0, "PBEsol": 0.0}, "spin_in_its_sphere_in_HSE06": {"s": -0.001, "p": 0.001, "d": -0.001}, "isotropic_a_MHz": {"HSE06": 0.94, "DD-PBE0": 0.99, "r²SCAN": 1.36, "PBEsol": 1.05}, "axial_b_MHz": {"HSE06": -0.63, "DD-PBE0": -0.63, "r²SCAN": -0.62, "PBEsol": -0.58}, "principal_values_in_HSE06_MHz": [1.6, 1.54, -0.32], "axis_of_b_in_HSE06": "0.31 -0.25 0.92", "quadrupole_coupling_eQVzz/h_MHz": {"HSE06": -93.2, "DD-PBE0": -93.1, "r²SCAN": -94.1, "PBEsol": -88.9}, "η_in_HSE06": 0.85}, {"nucleus": "¹⁷O", "count": 1, "role": "the one with the most spin in HSE06", "place_Å": "2.37 0.16 1.86", "neighbours": "2 Hf at 2.10 to 2.13 Å, 1 O at 2.34 Å and 1 Sr at 2.46 Å", "spin_on_each_atom": {"HSE06": 0.717, "DD-PBE0": 0.696, "r²SCAN": 0.641, "PBEsol": 0.534}, "spin_in_its_sphere_in_HSE06": {"s": 0.011, "p": 0.591}, "isotropic_a_MHz": {"HSE06": -51.7, "DD-PBE0": -47.6, "r²SCAN": -86.2, "PBEsol": -28.5}, "core's_part_of_a_in_HSE06_MHz": 94.1, "axial_b_MHz": {"HSE06": -110, "DD-PBE0": -107, "r²SCAN": -99.8, "PBEsol": -80.9}, "principal_values_in_HSE06_MHz": [-272, 59.2, 57.9], "axis_of_b_in_HSE06": "0.84 -0.53 -0.14", "quadrupole_coupling_eQVzz/h_MHz": {"HSE06": -12.4, "DD-PBE0": -12.0, "r²SCAN": -10.9, "PBEsol": -8.51}, "η_in_HSE06": 0.22}, {"nucleus": "¹⁷O", "count": 1, "place_Å": "4.66 -0.28 1.66", "from_the_nearest_atom_with_the_most_spin_Å": 2.34, "neighbours": "3 Hf at 2.06 to 2.23 Å and 1 O at 2.34 Å", "spin_on_each_atom": {"HSE06": 0.22, "DD-PBE0": 0.231, "r²SCAN": 0.244, "PBEsol": 0.258}, "spin_in_its_sphere_in_HSE06": {"s": 0.006, "p": 0.193}, "isotropic_a_MHz": {"HSE06": -39.7, "DD-PBE0": -37.6, "r²SCAN": -48.6, "PBEsol": -25.8}, "core's_part_of_a_in_HSE06_MHz": 31.4, "axial_b_MHz": {"HSE06": -36.8, "DD-PBE0": -38.2, "r²SCAN": -39.9, "PBEsol": -40.0}, "principal_values_in_HSE06_MHz": [-113, -3.32, -2.65], "axis_of_b_in_HSE06": "0.98 0.10 -0.17", "quadrupole_coupling_eQVzz/h_MHz": {"HSE06": -3.31, "DD-PBE0": -3.45, "r²SCAN": -3.5, "PBEsol": -3.57}, "η_in_HSE06": 0.61}, {"nucleus": "¹⁷O", "count": 1, "place_Å": "-0.25 -0.17 1.66", "from_the_nearest_atom_with_the_most_spin_Å": 2.65, "neighbours": "2 Hf at 2.08 to 2.09 Å, 1 Sc at 2.10 Å and 1 Sr at 2.79 Å", "spin_on_each_atom": {"HSE06": 0.043, "DD-PBE0": 0.046, "r²SCAN": 0.057, "PBEsol": 0.068}, "spin_in_its_sphere_in_HSE06": {"s": 0.002, "p": 0.039}, "isotropic_a_MHz": {"HSE06": -10.0, "DD-PBE0": -9.68, "r²SCAN": -13.0, "PBEsol": -8.17}, "core's_part_of_a_in_HSE06_MHz": 6.39, "axial_b_MHz": {"HSE06": -7.77, "DD-PBE0": -8.12, "r²SCAN": -9.75, "PBEsol": -10.9}, "principal_values_in_HSE06_MHz": [-25.6, -2.38, -2.16], "axis_of_b_in_HSE06": "0.93 0.37 0.01", "quadrupole_coupling_eQVzz/h_MHz": {"HSE06": 0.81, "DD-PBE0": 0.82, "r²SCAN": 0.88, "PBEsol": 0.96}, "η_in_HSE06": 0.69}, {"nucleus": "¹⁷⁷Hf", "count": 1, "place_Å": "3.93 1.47 2.46", "from_the_nearest_atom_with_the_most_spin_Å": 2.13, "neighbours": "7 O at 2.05 to 2.21 Å", "spin_on_each_atom": {"HSE06": -0.018, "DD-PBE0": -0.018, "r²SCAN": -0.017, "PBEsol": -0.013}, "spin_in_its_sphere_in_HSE06": {"s": -0.001, "p": -0.001, "d": -0.018}, "isotropic_a_MHz": {"HSE06": -21.1, "DD-PBE0": -20.4, "r²SCAN": -20.3, "PBEsol": -16.4}, "axial_b_MHz": {"HSE06": 0.65, "DD-PBE0": 0.62, "r²SCAN": 0.59, "PBEsol": 0.46}, "principal_values_in_HSE06_MHz": [-22.3, -21.1, -19.8]}, {"nucleus": "¹⁷⁷Hf", "count": 1, "place_Å": "1.18 -1.47 2.45", "from_the_nearest_atom_with_the_most_spin_Å": 2.1, "neighbours": "7 O at 2.08 to 2.27 Å", "spin_on_each_atom": {"HSE06": -0.011, "DD-PBE0": -0.01, "r²SCAN": -0.011, "PBEsol": -0.009}, "spin_in_its_sphere_in_HSE06": {"s": -0.001, "p": -0.001, "d": -0.011}, "isotropic_a_MHz": {"HSE06": -19.4, "DD-PBE0": -18.6, "r²SCAN": -19.1, "PBEsol": -14.9}, "axial_b_MHz": {"HSE06": -0.7, "DD-PBE0": -0.66, "r²SCAN": -0.64, "PBEsol": -0.43}, "principal_values_in_HSE06_MHz": [-20.8, -18.7, -18.6], "axis_of_b_in_HSE06": "0.66 0.70 -0.28"}, {"nucleus": "¹⁷⁷Hf", "count": 1, "place_Å": "6.49 -1.33 2.40", "from_the_nearest_atom_with_the_most_spin_Å": 4.41, "neighbours": "7 O at 2.05 to 2.24 Å", "spin_on_each_atom": {"HSE06": 0.002, "DD-PBE0": 0.003, "r²SCAN": 0.002, "PBEsol": 0.002}, "spin_in_its_sphere_in_HSE06": {"p": 0.001}, "isotropic_a_MHz": {"HSE06": 6.32, "DD-PBE0": 6.45, "r²SCAN": 5.99, "PBEsol": 5.06}, "axial_b_MHz": {"HSE06": 2.07, "DD-PBE0": 2.15, "r²SCAN": 2.21, "PBEsol": 2.34}, "principal_values_in_HSE06_MHz": [10.5, 4.32, 4.19], "axis_of_b_in_HSE06": "0.76 -0.44 0.47"}], "agreement_between_methods": {"about": "Each is against HSE06. The overlap is 1 − Σ|s − s′|/Σ(|s| + |s′|) over all atoms, and is 1 where their spins are the same. The counts and the mean are over the shells above that have a principal value of 5 MHz or more in HSE06, and the mean is of the changes' sizes, in the principal value whose axis lies nearest to that of HSE06's largest. DD-PBE0 has nearly HSE06's share of exact exchange in this host, so their agreement is little test.", "DD-PBE0": {"overlap_of_the_atoms'_spins": 0.98, "shells_with_the_same_sign_of_a": "6 of 6", "same_strongest_shell": true, "mean_change_in_the_largest_principal_value_percent": 3}, "r²SCAN": {"overlap_of_the_atoms'_spins": 0.93, "shells_with_the_same_sign_of_a": "6 of 6", "same_strongest_shell": true, "mean_change_in_the_largest_principal_value_percent": 9}, "PBEsol": {"overlap_of_the_atoms'_spins": 0.83, "shells_with_the_same_sign_of_a": "6 of 6", "same_strongest_shell": true, "mean_change_in_the_largest_principal_value_percent": 18}}, "host_crystal": {"space_group": "Pca2_1", "primitive_cell_Å": ["0.0000 5.0301 0.0000", "0.0000 0.0000 5.0588", "5.2461 0.0000 0.0000"], "supercell_matrix": [[-2, 1, -1], [1, -2, -1], [-1, -2, 1]], "nearest_image_Å": 12.4}, "run_times": ["a rough start in PBEsol or PBEsol+U, an HSE06 relaxation, and the couplings in HSE06 and then in the three other methods, in VASP (144 atoms): 8,455 s on 16 vCPUs (Intel Xeon)."]}